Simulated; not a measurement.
{"formula": "ZrCuGe2", "space_group": "P4/nmm", "property": "Raman spectrum", "method": {"name": "harmonic modes at Γ, from force constants by perturbation theory in r²SCAN", "program": "The DFT code, with our own scripts for the modes and their symmetries", "known_error": "In our tests on 8 metals, half of 23 measured Raman lines were met within 2.1%, but three were 13 to 15% off."}, "notes": ["Only a few kinds of bond are examined in naming a mode's motion, so it may also stretch others.", "The lines' areas aren't calculated.", "The k-points can move a metal's low modes far: in our tests a denser mesh raised one by half in one metal, and made a large imaginary one real in another."], "caution": "Some of these results are doubtful; see the notes after them.", "values": {"lines_allowed_by_symmetry": 8, "strongest_line_cm-1": null, "strongest_line_percent_of_area": null, "strongest_line_efficiency_1e-9_per_cm_per_sr": null, "total_efficiency_1e-9_per_cm_per_sr": null, "lines": [{"frequency_cm-1": 105, "symmetry": "Eg", "kinetic_energy_and_motion": "Zr 44%, Ge 42%"}, {"frequency_cm-1": 151, "symmetry": "B1g", "kinetic_energy_and_motion": "Ge 94%"}, {"frequency_cm-1": 158, "symmetry": "Eg", "kinetic_energy_and_motion": "Ge 92%"}, {"frequency_cm-1": 165, "symmetry": "A1g", "kinetic_energy_and_motion": "Ge 83%, Zr 17%; stretches Cu–Ge"}, {"frequency_cm-1": 167, "symmetry": "B1g", "kinetic_energy_and_motion": "Cu 94%; stretches Cu–Ge"}, {"frequency_cm-1": 174, "symmetry": "Eg", "kinetic_energy_and_motion": "Cu 57%, Zr 34%"}, {"frequency_cm-1": 192, "symmetry": "A1g", "kinetic_energy_and_motion": "Zr 83%, Ge 17%"}, {"frequency_cm-1": 245, "symmetry": "Eg", "kinetic_energy_and_motion": "Ge 56%, Cu 23%, Zr 21%; stretches Cu–Ge"}], "optical_modes_by_where_symmetry_allows_them": {"Raman": "2A1g + 2B1g + 4Eg", "infrared": "3A2u + 3Eu"}}, "structure": {"origin_choice": 2, "cell": {"a": 3.788, "c": 9.2}, "sites": [["Zr", "2c", 0.25, 0.25, 0.2624], ["Cu", "2a", 0.75, 0.25, 0], ["Ge", "2b", 0.75, 0.25, 0.5], ["Ge", "2c", 0.25, 0.25, 0.8293]], "relaxed_in": "r²SCAN", "starting_structure": "a calculated one from the Materials Project"}, "ground_state": {"method": "r²SCAN", "program": "dft", "energy_above_hull_meV_per_atom": 0, "magnetic_order": "none"}, "notes_on_the_results": {"notes": ["In r²SCAN the crystal has no gap, so any laser would be in resonance.", "A separate calculation of its harmonic spectrum, by frozen waves, found no imaginary mode at its own wavevectors."]}, "run_times": {"this_property": ["r²SCAN DFPT Γ-point phonons with their ground state (8 atoms, 648 k-points): 5.5 min on 16 vCPUs (AMD EPYC)."]}}